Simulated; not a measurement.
{"material": "amorphous SiO₂/largely crystalline HfO₂ with an oxide layer of 50% P and 50% Tc", "family": "dipole layers between amorphous silica and largely crystalline hafnia", "design": {"dopant": "P", "codopant": "Tc", "share": 50}, "added_cations_1e14_per_cm2": {"P": 3.63, "Tc": 3.63}, "method": "Learned potentials made this structure. NEP89 quenched the two films, and PET-MAD relaxed them, and then, with every mass set to 25 u, melted the middle of the stack at 5000 K, held it at 3200 K for 4.5 ps, cooled it to 1400 K in 9 ps and then to 100 K, and relaxed it. r²SCAN at 500 eV (PAW, Γ point, dipole correction) then relaxed it for up to 12 steps, towards 0.12 eV/Å. Atoms tagged 0 stayed where the potentials put them, and those tagged 2 moved as one body. The undoped stacks' and crystalline oxides' values were calculated beforehand in the DFT code, with the same PAW files. A threshold shift is the vacuum step of a blank, which is the same stack with a layer of HfO₂, less this stack's. In trials with P alone, no chain of bonds joined the silica to the hafnia in 3 of 16 cells. The shift of such a cell is that of two separate faces with the oxide between them, and not of a bonded gate stack. In trials with Tc alone, no chain of bonds joined the silica to the hafnia in 8 of 11 cells. The shift of such a cell is that of two separate faces with the oxide between them, and not of a bonded gate stack.", "check_against_measurements": "This method missed its check: for six elements, differences between mean shifts were 0.32 V off, where 0.25 was allowed and predicting no change gives 0.44. That supports a large change's direction, and not its size. The other quantities are unchecked. No measured shift was compared for P. No measured shift was compared for Tc.", "limits": "There is no silicon channel, gate metal or fixed charge, and the layer was put at the interface by hand. The potentials have no explicit long-range electrostatics. PET-MAD's energies favour large dipoles more than r²SCAN's do, so it probably exaggerates differences between layers. The slab's free faces can set its gap. The melt's height is fixed by an assumed volume for each oxide, which the added thickness mostly repeats.", "note": "This is one small glass. Its step scatters from glass to glass by 0.6 to 1.2 V, depending on the layer, so only the mean of many is a prediction. A state's shares are as the DFT code divides it among the atoms, and another division would give other shares.", "zero_of_the_shifts": "The blank only adds HfO₂ to HfO₂, which should shift nothing, yet its vacuum step lies 0.26 ± 0.05 V from that of the stack with no layer, for an unknown cause. So the zero of these shifts is unsure by about that much, and those from the blank were mostly more negative than the measured ones.", "r2SCAN": {"vacuum_step_hafnia_less_silica_eV": -1.598, "slab_gap_eV": 0.916, "highest_filled_state_shares": {"O": 0.94, "Si": 0.0, "Hf": 0.02, "Tc": 0.0, "P": 0.04}, "lowest_empty_state_shares": {"O": 0.47, "Si": 0.0, "Hf": 0.02, "Tc": 0.5, "P": 0.01}, "threshold_shift_V": 0.202, "largest_force_left_eV_per_angstrom": 0.077, "dopants": {"P": {"effective_coordination_number": 3.86, "oxygen_bond_angstrom": 1.542, "share_of_its_oxygens_on_Si": 0.0, "share_of_its_oxygens_on_Hf": 0.69}, "Tc": {"effective_coordination_number": 3.97, "oxygen_bond_angstrom": 1.732, "share_of_its_oxygens_on_Si": 0.0, "share_of_its_oxygens_on_Hf": 0.53}}, "Si_O_Si_bridges": 48, "oxygens_on_one_Si": 0, "O_O_bonds": 0}, "structure_from_the_learned_potentials": {"cell_angstrom": [10.5, 10.5, 31.0], "elements": "O O Si O Si O O O O O Si Si O O O O O O O Si O O Si O O O O O Si O O O O Si O Si O Si O O Si O O O Si O O O Si O Si Si Si Si Si O O O O O O O O O Si Si Si Si O Si O Si O O O Hf O O O O O O O Hf Hf O O O O O Hf Hf O O O O O O Hf Hf O O Hf O Hf O O Hf Hf O Hf Hf O O Hf O Hf O O Hf O O O O O O Hf O Hf O O Hf O O O Hf O Hf Hf O O Hf Hf O O Tc Tc P O O O O O P O O O O O O O O O O O Tc O O O O O P O P Tc O", "tags": "11101100100001111100010011001010101110101001101101000000001100000111111121221212111222211121221111211111122112211222122221212222112211121122211211111111111111111111111111111111", "positions_angstrom": [[2.146, 3.461, 11.638], [10.217, 4.713, 9.314], [2.031, 0.604, 9.286], [2.556, 7.418, 8.507], [1.316, 2.078, 11.636], [7.744, 1.702, 12.754], [2.048, 0.667, 7.68], [3.734, 3.728, 5.746], [1.579, 9.578, 9.624], [0.396, 8.59, 7.462], [4.088, 7.032, 8.156], [5.14, 9.681, 6.627], [4.251, 5.845, 7.069], [2.327, 0.967, 12.274], [4.138, 9.634, 11.447], [8.474, 4.051, 12.112], [0.14, 7.382, 9.678], [0.772, 5.677, 11.486], [7.866, 5.01, 7.357], [4.957, 4.532, 6.431], [5.914, 10.472, 7.829], [8.294, 10.458, 9.019], [1.022, 4.642, 8.32], [4.654, 8.32, 7.367], [6.612, 1.374, 10.36], [6.279, 8.904, 9.926], [7.579, 8.41, 7.658], [7.849, 2.363, 8.097], [8.947, 2.512, 12.009], [9.134, 9.117, 5.585], [10.459, 2.257, 12.514], [1.551, 3.405, 7.408], [7.27, 4.197, 9.712], [1.189, 8.236, 8.81], [6.602, 9.956, 12.263], [10.146, 6.009, 10.35], [5.422, 7.515, 11.938], [7.139, 3.821, 8.177], [3.478, 5.7, 11.575], [9.204, 5.132, 5.214], [2.164, 4.948, 11.037], [6.347, 9.361, 5.552], [3.873, 10.435, 5.954], [2.232, 4.898, 9.39], [5.619, 8.994, 11.412], [7.524, 7.031, 5.471], [6.097, 5.203, 11.6], [1.036, 1.62, 10.079], [2.306, 0.413, 6.096], [3.482, 1.013, 9.918], [7.704, 5.474, 5.809], [7.001, 9.549, 8.652], [0.225, 5.644, 5.602], [2.143, 3.384, 5.866], [7.676, 8.526, 6.032], [5.615, 3.677, 7.648], [6.231, 4.824, 5.402], [2.024, 1.841, 5.363], [4.857, 6.549, 9.512], [9.047, 2.08, 10.456], [0.423, 7.21, 5.146], [0.58, 5.734, 7.196], [1.295, 9.807, 5.43], [1.266, 4.502, 5.037], [0.193, 8.676, 5.871], [4.932, 6.226, 11.123], [7.598, 4.944, 11.09], [7.968, 1.477, 9.45], [8.606, 6.203, 10.819], [6.492, 1.05, 11.965], [4.95, 1.512, 12.244], [3.738, 0.691, 11.51], [9.216, 6.907, 24.128], [2.571, 7.296, 15.916], [7.466, 9.66, 25.902], [5.719, 8.371, 25.522], [7.38, 3.254, 21.896], [2.221, 4.387, 23.938], [10.232, 8.339, 15.518], [3.97, 1.977, 25.96], [0.029, 5.58, 22.249], [4.283, 8.457, 19.12], [0.634, 0.162, 22.348], [9.223, 3.128, 25.526], [0.468, 0.543, 24.428], [5.724, 4.379, 23.941], [0.472, 1.977, 25.955], [7.174, 7.102, 15.028], [7.535, 1.846, 18.647], [9.561, 4.489, 20.03], [9.217, 8.372, 25.52], [8.278, 0.0, 17.9], [3.964, 9.661, 25.896], [7.468, 7.219, 25.948], [5.728, 2.971, 17.102], [4.099, 8.501, 14.222], [5.717, 0.052, 20.298], [5.423, 5.219, 20.126], [7.468, 5.788, 24.422], [7.252, 1.552, 20.666], [4.143, 5.658, 22.307], [3.992, 8.335, 21.886], [4.094, 6.67, 20.494], [2.622, 3.872, 16.968], [2.016, 9.065, 21.827], [3.965, 7.221, 25.948], [3.968, 4.416, 25.894], [5.715, 9.342, 21.895], [9.682, 4.487, 18.014], [0.464, 9.662, 25.892], [3.967, 5.79, 24.422], [0.172, 6.538, 20.542], [2.007, 4.714, 20.895], [7.472, 1.975, 25.963], [3.969, 0.543, 24.434], [0.47, 4.418, 25.889], [5.575, 4.239, 21.741], [5.722, 9.63, 23.943], [2.219, 6.909, 24.124], [5.723, 3.125, 25.528], [2.221, 1.657, 24.14], [7.358, 0.337, 22.332], [5.718, 6.903, 24.132], [2.05, 7.247, 20.813], [2.216, 9.633, 23.938], [9.22, 4.382, 23.938], [2.221, 3.129, 25.524], [5.721, 1.654, 24.147], [4.011, 1.222, 20.549], [1.241, 2.028, 15.743], [9.219, 1.658, 24.142], [7.47, 0.54, 24.435], [0.511, 6.072, 18.495], [5.457, 2.575, 20.466], [8.461, 10.224, 19.853], [2.217, 8.373, 25.517], [4.077, 0.33, 22.319], [9.325, 10.072, 21.75], [0.467, 5.792, 24.416], [7.473, 4.416, 25.896], [9.212, 9.632, 23.942], [2.136, 5.833, 17.284], [9.318, 3.717, 21.857], [0.469, 7.222, 25.944], [8.233, 3.508, 16.997], [0.294, 9.916, 15.518], [2.132, 3.36, 21.868], [3.279, 8.577, 15.421], [3.814, 2.98, 22.276], [2.056, 9.669, 15.162], [10.053, 0.125, 14.22], [0.006, 8.476, 21.276], [0.494, 2.924, 18.018], [1.253, 3.189, 16.66], [7.471, 1.163, 16.417], [0.616, 2.927, 22.595], [3.72, 0.79, 18.408], [9.252, 1.764, 21.178], [0.452, 4.554, 16.275], [2.096, 2.13, 20.608], [2.59, 10.063, 20.197], [1.686, 9.072, 17.926], [6.119, 7.579, 20.685], [3.968, 9.266, 16.643], [7.766, 8.384, 22.118], [7.186, 7.129, 16.694], [10.08, 0.038, 17.032], [5.723, 6.536, 17.233], [8.57, 6.954, 20.199], [7.415, 8.814, 17.301], [8.492, 6.15, 17.282], [7.095, 2.479, 17.178], [7.345, 5.858, 22.14], [7.503, 7.127, 21.247], [3.226, 9.604, 18.4], [3.291, 6.096, 18.718]]}, "structure_after_r2SCAN": {"cell_angstrom": [10.5, 10.5, 31.0], "elements": "O O Si O Si O O O O O Si Si O O O O O O O Si O O Si O O O O O Si O O O O Si O Si O Si O O Si O O O Si O O O Si O Si Si Si Si Si O O O O O O O O O Si Si Si Si O Si O Si O O O Hf O O O O O O O Hf Hf O O O O O Hf Hf O O O O O O Hf Hf O O Hf O Hf O O Hf Hf O Hf Hf O O Hf O Hf O O Hf O O O O O O Hf O Hf O O Hf O O O Hf O Hf Hf O O Hf Hf O O Tc Tc P O O O O O P O O O O O O O O O O O Tc O O O O O P O P Tc O", "tags": "11101100100001111100010011001010101110101001101101000000001100000111111121221212111222211121221111211111122112211222122221212222112211121122211211111111111111111111111111111111", "positions_angstrom": [[2.128, 3.461, 11.64], [10.219, 4.703, 9.318], [2.033, 0.594, 9.283], [2.556, 7.418, 8.507], [1.31, 2.072, 11.631], [7.745, 1.696, 12.754], [2.048, 0.667, 7.68], [3.734, 3.728, 5.746], [1.579, 9.574, 9.631], [0.396, 8.59, 7.462], [4.088, 7.032, 8.156], [5.14, 9.681, 6.627], [4.251, 5.845, 7.069], [2.329, 0.982, 12.287], [4.136, 9.638, 11.493], [8.469, 4.046, 12.114], [0.144, 7.376, 9.677], [0.769, 5.676, 11.486], [7.866, 5.01, 7.357], [4.957, 4.532, 6.431], [5.914, 10.472, 7.829], [8.29, 10.457, 9.033], [1.022, 4.642, 8.32], [4.654, 8.32, 7.367], [6.618, 1.382, 10.366], [6.267, 8.91, 9.925], [7.579, 8.41, 7.658], [7.849, 2.363, 8.097], [8.946, 2.508, 12.009], [9.134, 9.117, 5.585], [10.455, 2.23, 12.525], [1.551, 3.405, 7.408], [7.267, 4.196, 9.715], [1.189, 8.236, 8.81], [6.599, 9.955, 12.266], [10.148, 6.006, 10.344], [5.405, 7.524, 11.955], [7.139, 3.821, 8.177], [3.48, 5.69, 11.577], [9.204, 5.132, 5.214], [2.16, 4.948, 11.036], [6.347, 9.361, 5.552], [3.873, 10.435, 5.954], [2.229, 4.9, 9.394], [5.616, 8.996, 11.408], [7.524, 7.031, 5.471], [6.105, 5.22, 11.606], [1.037, 1.613, 10.079], [2.306, 0.413, 6.096], [3.481, 0.999, 9.926], [7.704, 5.474, 5.809], [7.001, 9.549, 8.652], [0.225, 5.644, 5.602], [2.143, 3.384, 5.866], [7.676, 8.526, 6.032], [5.615, 3.677, 7.648], [6.231, 4.824, 5.402], [2.024, 1.841, 5.363], [4.857, 6.562, 9.52], [9.048, 2.087, 10.456], [0.423, 7.21, 5.146], [0.58, 5.734, 7.196], [1.295, 9.807, 5.43], [1.266, 4.502, 5.037], [0.193, 8.676, 5.871], [4.929, 6.231, 11.128], [7.599, 4.947, 11.086], [7.968, 1.48, 9.45], [8.61, 6.2, 10.82], [6.49, 1.049, 11.963], [4.952, 1.513, 12.247], [3.735, 0.696, 11.519], [8.909, 6.708, 24.308], [2.006, 6.856, 16.124], [7.16, 9.461, 26.081], [5.412, 8.172, 25.701], [7.069, 3.046, 22.118], [1.914, 4.188, 24.118], [9.867, 8.36, 15.835], [3.663, 1.778, 26.14], [-0.282, 5.38, 22.399], [3.966, 8.188, 19.297], [0.334, -0.059, 22.513], [8.916, 2.929, 25.706], [0.161, 0.344, 24.607], [5.417, 4.18, 24.121], [0.165, 1.778, 26.134], [7.16, 7.02, 15.068], [7.162, 1.664, 18.905], [9.147, 4.259, 20.21], [8.91, 8.173, 25.7], [7.83, -0.227, 18.14], [3.657, 9.462, 26.075], [7.161, 7.02, 26.128], [5.215, 2.67, 17.481], [3.583, 7.878, 14.355], [5.454, -0.227, 20.439], [5.08, 4.955, 20.297], [7.161, 5.589, 24.601], [6.938, 1.353, 20.916], [3.869, 5.489, 22.495], [3.672, 8.13, 22.024], [3.769, 6.416, 20.67], [2.184, 3.258, 17.617], [1.708, 8.869, 21.958], [3.658, 7.022, 26.127], [3.661, 4.217, 26.073], [5.414, 9.104, 22.08], [9.261, 4.156, 18.222], [0.157, 9.463, 26.072], [3.66, 5.591, 24.601], [-0.144, 6.311, 20.7], [1.799, 4.475, 21.17], [7.165, 1.776, 26.142], [3.662, 0.344, 24.613], [0.163, 4.219, 26.069], [5.264, 4.024, 21.944], [5.415, 9.431, 24.123], [1.912, 6.71, 24.303], [5.416, 2.926, 25.708], [1.914, 1.458, 24.319], [7.038, 0.1, 22.523], [5.411, 6.704, 24.311], [1.728, 7.026, 20.946], [1.909, 9.434, 24.117], [8.914, 4.183, 24.118], [1.914, 2.93, 25.704], [5.414, 1.455, 24.326], [3.73, 0.857, 20.589], [1.009, 1.338, 16.378], [8.912, 1.459, 24.322], [7.163, 0.341, 24.614], [0.225, 5.641, 18.67], [5.072, 2.295, 20.791], [8.121, 10.023, 20.069], [1.91, 8.174, 25.697], [3.764, 0.129, 22.435], [9.024, 9.843, 21.93], [0.16, 5.593, 24.596], [7.166, 4.217, 26.076], [8.905, 9.434, 24.121], [1.827, 5.323, 17.512], [9.014, 3.5, 22.058], [0.162, 7.023, 26.123], [7.671, 3.371, 17.242], [0.042, 9.894, 15.895], [1.893, 3.112, 22.148], [2.764, 8.069, 15.54], [3.535, 2.888, 22.702], [1.731, 9.298, 15.338], [9.862, 0.149, 14.592], [-0.299, 8.257, 21.43], [-0.112, 2.423, 18.406], [0.85, 2.604, 17.19], [7.0, 0.966, 16.686], [0.308, 2.74, 22.796], [3.52, 0.403, 18.422], [8.934, 1.557, 21.394], [0.139, 3.886, 16.543], [1.932, 1.902, 20.879], [2.264, 9.798, 20.27], [1.331, 8.908, 18.022], [5.806, 7.341, 20.862], [3.601, 8.66, 16.774], [7.454, 8.153, 22.3], [7.044, 6.887, 16.722], [9.63, -0.137, 17.399], [5.59, 6.161, 17.091], [8.252, 6.744, 20.358], [7.099, 8.511, 17.488], [8.368, 5.935, 17.33], [6.614, 2.262, 17.473], [7.044, 5.64, 22.311], [7.192, 6.905, 21.416], [2.946, 9.261, 18.439], [2.991, 5.846, 18.837]]}, "run_times": ["melt and quench of 2 cells with the learned potential PET-MAD, 64 runs (176 atoms): 3,109 to 8,227 s each on 4 vCPUs (AMD EPYC, Intel Xeon).", "r²SCAN relaxation, 126 runs (176 atoms): 161 to 2,006 s each on 16 vCPUs (AMD EPYC, Intel Xeon).", "HSE06 single point, 3 runs (176 atoms): 823 to 1,023 s each on 16 vCPUs (AMD EPYC)."]}